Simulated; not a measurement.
{"film": "amorphous In–Ga–Zn oxide (In:Ga:Zn = 1:4:1)", "defect": "an oxygen vacancy", "method": "Plane-wave PAW DFT in VASP 6.6.1, with the potentials In_d, Ga_d_GW, Zn, O and H, at 450 eV, in a periodic amorphous cell of about 72 metal atoms, made self-consistent at the one k-point (¼, ¼, ¼). Each run begins with a rough one in PBEsol, which in a charged cell gives a BRMIX warning, as it starts from neutral atoms. Every run is a single point at a structure that r²SCAN relaxed in our DFT code, in a cell that a learned potential had quenched. A defect's structure is a minimum from a search about one site. It needn't be the lowest there, nor its charge the stable one. The cell has one defect for about 100 O, and a uniform background cancels any charge. Its O are matched to the perfect film's by the least movement, which also names any vacant site, and a distance from the defect is from the nearest of that site and its H. r²SCAN and LAK are meta-GGAs, and HSE06 is a screened hybrid. A quadrupole coupling, as NMR sees it, is C_Q = eQV_zz/h, where V_zz is the largest principal value in size of the electric field gradient at the nucleus, with the atoms at rest and no spin. η is that tensor's asymmetry, from 0 to 1, and near 1 the sign of C_Q means little. Q is 2.85783 for ²H, −25.58 for ¹⁷O, 772 for ¹¹⁵In, 107 for ⁷¹Ga and 122 for ⁶⁷Zn, in mb (Pyykkö, Mol. Phys. 116, 1328, 2018), the last good to 8%. The cores are frozen, so their polarisation is left out. The atoms described are any H, any hydroxyl's O, the nearest metal to any H on metal and, where electrons are trapped, the nearby metal or pair of metals whose spheres gain most s electrons in r²SCAN. Beside an H, those must also match the metals that hold the electrons in our DFT code. If that leaves no O or no metal, the most changed one is added, which is that within 4 Å whose 1s level the defect moves most, up or down. In, Ga and Zn count as bonded to O within 2.65, 2.35 and 2.5 Å, and to H within 2.45, 2.2 and 2.25, and H to O within 1.3.", "film's_making": "The film is modelled by 8 cubic, periodic and stoichiometric cells of 174 atoms, with no surface and no hydrogen of their own. A learned potential cooled each from a melt, at 10 K/ps from 1,900 to 700 K, at no pressure. r²SCAN relaxed the cells to zero pressure, though a cube keeps a shear stress of about 1 GPa, and aged them: it put a vacancy (neutral, and +2) or a proton at each O, or a hydride beside each metal atom, relaxed, undid that and relaxed again, and kept any form that was over 0.04 eV lower with no O–O or metal–metal bond. A wider search can still find lower ones. A sputtered or ALD film isn't made so, and its structure may differ.", "known_errors": "Against PySCF's r²SCAN with all electrons in 11 small molecules, the gradients at In, Ga and Zn were on average 10 to 12% too small with the usual potentials, and 2 to 4% with semicore ones, which free the next s and p shells. With either they were about 4% too small at O, and 3% too large at H. In four cells of amorphous InGaZnO₄, semicore potentials raised In's by 10%, Ga's by 9% and Zn's by 4%. No value here is corrected for that. In five defects' cells with the usual potentials, a cutoff of 600 eV or four k-points moved an element's in r²SCAN by under 1% on average. No larger cell was tried, and no second code has repeated a film.", "lab_check": "Against seven measured couplings of Zn, Ga and O in crystalline oxides and hydroxides, r²SCAN's median miss was 20%, which misses our bar of 15%, LAK's 20% and HSE06's 18%. r²SCAN's were 20 to 26% too small at three Ga, 43% at the one Zn, and up to 17% too large at three O. With semicore potentials, which we tried afterwards, its median miss was 18%. We found none at In or H, or in a film.", "series": "Quadrupole couplings: oxygen vacancies in amorphous In–Ga–Zn oxide (In:Ga:Zn = 1:4:1)", "cell": {"name": "cell 6, site 136", "atoms_with_no_defect": "In12 Ga48 Zn12 O102", "side_Å": 13.08, "film's_density_g/cm³": 5.53}, "charge": "0", "metals_about_the_vacant_site_in_the_perfect_film": "InGaZn", "atoms_within_4_Å_of_the_defect_or_described_below,_by_their_numbers_in_this_cell,_xyz_in_Å": "the vacant site: 0.00 0.00 0.00; Ga 57: -0.02 -1.30 -0.72; In 3: 0.54 -0.37 1.69; O 86: 0.04 0.10 -2.02; Zn 66: 0.28 1.94 -1.55; O 77: 0.32 1.79 1.78; O 112: 1.50 -2.37 -1.12; O 85: -1.31 -2.55 -1.06; O 137: 2.08 2.15 -0.82; O 146: 3.20 -0.13 0.63; Ga 46: -1.16 2.71 1.43; O 109: -1.19 3.06 -0.41; O 104: 2.00 -2.37 1.58; Ga 16: 2.98 -1.87 -0.15; O 130: -2.76 1.83 1.28; Ga 37: 3.33 0.86 -0.94; O 82: -0.32 -0.99 3.47; O 94: -3.52 0.06 -1.10; Zn 71: -3.07 -1.86 -1.09; Ga 23: 0.63 -0.09 -3.76; In 10: -3.07 2.12 -0.90; O 167: 2.14 0.37 3.23; O 103: 3.40 -0.74 -1.83", "about_this_form": ["The perfect film here is a lower form of the cell, to which the search for this defect led."], "nuclei": [{"nucleus": "¹⁷O of atom 104", "is": "the most changed O within 4 Å", "neighbours_(and_how_many_O_each_metal_has)": "Zn at 1.93 Å (5 O), Zn at 1.95 Å (4 O), Ga at 2.05 Å (5 O), In at 2.47 Å (4 O)", "from_the_defect_Å": 3.47, "in_the_perfect_film": "Zn at 1.97 Å (4 O), Zn at 2.00 Å (5 O), Ga at 2.06 Å (5 O), In at 2.25 Å (5 O)", "moved_from_there_Å": 0.31, "in_the_perfect_film_in_r²SCAN": {"C_Q_MHz": 1.74, "η": 0.85}, "C_Q_MHz": {"r²SCAN": -2.48, "LAK": -2.38, "HSE06": -2.57}, "η": {"r²SCAN": 0.83, "LAK": 0.77, "HSE06": 0.84}}, {"nucleus": "¹¹⁵In of atom 3", "is": "a metal with a share of the trapped electrons", "neighbours": "O at 2.07, 2.18, 2.34 and 2.47 Å; nearest metal Ga at 2.64 Å", "from_the_defect_Å": 1.81, "in_the_perfect_film": "O at 2.05, 2.10, 2.13, 2.25 and 2.25 Å; nearest metal Zn at 3.06 Å", "moved_from_there_Å": 0.31, "s_electrons_gained_in_r²SCAN": 0.14, "in_the_perfect_film_in_r²SCAN": {"C_Q_MHz": 278, "η": 0.83}, "C_Q_MHz": {"r²SCAN": -372, "LAK": -381, "HSE06": -398}, "η": {"r²SCAN": 0.71, "LAK": 0.68, "HSE06": 0.7}}, {"nucleus": "⁷¹Ga of atom 57", "is": "a metal with a share of the trapped electrons", "neighbours": "O at 1.83, 1.90 and 1.91 Å; nearest metal In at 2.64 Å", "from_the_defect_Å": 1.48, "in_the_perfect_film": "O at 1.80, 1.84, 1.86 and 1.87 Å; nearest metal Zn at 2.90 Å", "moved_from_there_Å": 0.56, "s_electrons_gained_in_r²SCAN": 0.08, "in_the_perfect_film_in_r²SCAN": {"C_Q_MHz": -18.7, "η": 0.25}, "C_Q_MHz": {"r²SCAN": -16.1, "LAK": -17.1, "HSE06": -17.1}, "η": {"r²SCAN": 0.54, "LAK": 0.56, "HSE06": 0.51}}], "other_atoms_within_4_Å": {"columns": "the atom (and its neighbours), its distance from the defect in Å, C_Q in MHz in the perfect film in r²SCAN, the same here in r²SCAN, LAK and HSE06, and η here in r²SCAN", "rows": ["O 86 (Ga2Zn) 2.02 4.41 5.70 5.30 5.88 0.19", "Zn 66 (4 O, was 5 O) 2.50 24.8 27.8 28.1 28.3 0.90", "O 77 (InGaZn) 2.55 5.18 4.81 4.44 4.99 0.57", "O 112 (InGa2) 3.02 6.75 6.75 6.41 6.92 0.07", "O 85 (InGaZn) 3.06 5.86 5.36 4.97 5.61 0.50", "O 137 (Ga2Zn) 3.11 5.62 5.72 5.33 5.91 0.38", "O 146 (Ga3) 3.26 4.13 4.21 3.91 4.41 0.27", "Ga 46 (4 O) 3.28 -19.8 -19.6 -19.6 -20.5 0.73", "O 109 (InGa2Zn) 3.31 3.04 1.78 1.63 1.93 0.72", "Ga 16 (5 O) 3.53 -12.9 -15.1 -15.3 -15.6 0.18", "O 130 (InGa2) 3.55 5.09 5.01 4.57 5.27 0.43", "Ga 37 (4 O) 3.57 25.6 27.1 26.9 28.0 0.59", "O 82 (InGaZn) 3.62 5.15 -4.53 -4.24 -4.78 0.87", "O 94 (InGaZn) 3.69 4.99 5.08 4.72 5.30 0.42", "Zn 71 (4 O) 3.75 -16.9 -17.5 -17.7 -18.2 0.76", "Ga 23 (4 O) 3.82 28.6 23.6 23.6 24.3 0.27", "In 10 (6 O, was 5 O) 3.84 223 190 188 198 0.71", "O 167 (InGaZn2) 3.90 -1.97 -2.57 -2.39 -2.68 0.72", "O 103 (InGa2) 3.93 3.71 3.90 3.59 4.08 0.35"]}, "run_times": ["r²SCAN ground state, with core levels and field gradients, in VASP, 2 runs (173 to 174 atoms): 758 to 806 s each on 16 vCPUs (AMD EPYC, Intel Xeon).", "LAK ground state, with core levels and field gradients, in VASP (173 atoms): 748 s on 16 vCPUs (Intel Xeon).", "HSE06 ground state, with core levels and field gradients, in VASP (173 atoms): 2,995 s on 16 vCPUs (AMD EPYC)."]}